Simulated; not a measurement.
{"formula": "MnTcO4Br", "space_group": "C2/m", "property": "refractive index and optical absorption", "method": {"name": "r²SCAN+U by independent particles, moved to HSE06's gap, without excitons, local fields, phonons or spin–orbit coupling", "program": "dft", "known_error": "We have no test on magnets, and in our tests on 54 other crystals with direct gaps over 1.2 eV, it missed the refractive index measured below the gap by 3% on average."}, "notes": ["In a magnet one shift for all transitions is crude, and those within an ion's own shell, which colour many such crystals, are missing.", "The onsets share the error of HSE06's gap. In our tests on 44 magnetic insulators of 3d metals, HSE06 missed the measured gap, mostly an edge of absorption, by 0.7 eV on average, and was usually too wide.", "The remaining notes are on the crystal's structure and ground state.", "In our tests on oxides of divalent Mn or Ni, the gap in r²SCAN with a U was mostly too narrow, by up to 1.8 eV.", "r²SCAN+U can choose the wrong magnetic order, or give one to a crystal that really has none."], "structure": {"cell": {"a": 9.283, "b": 7.049, "c": 9.624, "beta": 119.86}, "sites": [["Mn", "4i", 0.1695, 0, 0.2086], ["Tc", "4i", 0.3662, 0, 0.663], ["O", "4i", 0.2221, 0, 0.4621], ["O", "4i", 0.4379, 0, 0.3145], ["O", "8j", 0.162, 0.3027, 0.2495], ["Br", "4i", 0.1519, 0, 0.9304]], "relaxed_in": "r²SCAN+U (U = 1.7 eV on Mn)", "starting_structure": "a calculated one from the Alexandria database"}, "values": {"refractive_index_at_long_wavelengths": 2.09, "electronic_permittivity": 4.37, "refractive_index_at_589_nm": 2.37, "refractive_index_at_589_nm_by_polarisation": {"at 4° from b": 2.29, "at 10° from c": 2.38, "at 39° from a": 2.43}, "birefringence_at_long_wavelengths": 0.031, "birefringence_at_589_nm": 0.147, "abbe_number": null, "onset_of_direct_absorption_at_1_per_μm_eV": 2.18, "onset_above_band_gap_eV": 0.05, "onset_of_direct_absorption_at_10_per_μm_eV": 2.35, "direct_absorption_at_589_nm_per_μm": 0, "efficiency_of_an_ideal_solar_cell_0.5_μm_thick_by_direct_absorption_percent": 18.4}, "ground_state": {"method": "r²SCAN+U", "program": "dft", "energy_above_hull_meV_per_atom": 12, "magnetic_order": "antiferromagnetic"}, "notes_on_the_results": {"notes": ["Every transition is moved up by 0.66 eV, which makes the least direct gap 2.16 eV, as in HSE06. The band gap in HSE06 is 2.12 eV, and without phonons nothing is absorbed between the two.", "The transition across r²SCAN+U's least direct gap is forbidden or nearly so: its Kane energy 2|p|²/m is under 0.01 eV. The first transition at that point whose mean Kane energy is 1 eV or more lies 2.66 eV higher.", "Some polarisation reaches 1 per μm at 2.16 eV, and at 2.29 eV all of them do, a spread of 0.13 eV. The first polarisation lies nearly perpendicular to the bc plane and the last at 10° from b, 85° apart.", "Up to 9 eV, the mean ε₂, smoothed by 0.1 eV, has 5 peaks, of which the lowest in energy and the most prominent are 1.8 at 2.4 eV, 1.1 at 3.3 eV, 6.0 at 5.1 eV and 3.4 at 6.9 eV.", "The mean index doesn't rise from 656 nm to 486, where it is 2.25 and 2.20, so it has no Abbe number.", "Sunlight (AM1.5G) offers 12.0 mA/cm² above the band gap of 2.12 eV, of which a film 500 nm thick on a mirror, with no reflection at its front, absorbs 11.0. With only the radiative loss of a perfect absorber with that gap, a film's efficiency would be 18.4%."]}, "run_times": {"this_property": ["HSE06 single point with band energies (28 atoms, 18 k-points, bands at 9 k-points, spin-polarised): 81 s on 32 vCPUs (Intel Xeon).", "r²SCAN+U single point with independent-particle optics (28 atoms, 96 k-points, 268 bands, k·p interpolation between the k-points, spin-polarised): 4.4 min on 16 vCPUs (Intel Xeon).", "r²SCAN+U single point with independent-particle optics (28 atoms, 96 k-points, 1 k-point for the optics, 85 empty bands, spin-polarised): 3.5 min on 16 vCPUs (Intel Xeon).", "Together these used 2.8 vCPU-hours."]}}